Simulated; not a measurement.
{"formula": "NaPu3Br8", "space_group": "R-3m", "property": "band gap", "method": {"name": "HSE06, without phonons or spin–orbit coupling", "program": "dft"}, "notes": ["HSE06 exaggerates a metal's splitting of the spins, and can make a half-metal of one that really has no such gap, or no moments.", "The calculation keeps the crystal's symmetry, so it could miss a gap that needs orbitals or charges to order, or atoms to pair.", "The remaining notes are on the crystal's structure and ground state.", "A partly filled 5f shell has several states in r²SCAN, and a calculation can end in one that is up to 0.1 eV per atom above the lowest, with another gap and another ranking of the magnetic orders. In our tests, r²SCAN's volumes for metals with moments on plutonium ran from 6% too small to 10% too large. In our tests, r²SCAN put plutonium's dihalides, Pu₂Cl₅ and Pu₂Br₅ 50 to 150 meV per atom below mixtures of the metal and the trihalide. That is doubtful, since a study of the phase diagram of Pu and PuCl₃ found no lower chloride (Los Alamos report LADC-5728).", "The ground state's moments on plutonium are the spins alone, without the orbital moments that spin–orbit coupling brings. The real moments on plutonium, and their order, may be quite different, and in many such metals they vanish.", "Without a U, r²SCAN+rVV10 can turn an insulating oxide or halide with moments into a metal.", "r²SCAN+rVV10 can give a metal moments that are too large, or that the real one lacks, and can choose the wrong order."], "caution": "Some of these results are doubtful; see the notes after them.", "structure": {"cell": {"a": 8.727, "c": 18.275}, "sites": [["Na", "3a", 0, 0, 0], ["Pu", "9e", 0.5, 0, 0], ["Br", "6c", 0, 0, 0.2456], ["Br", "18h", 0.1672, 0.8328, 0.5824]], "relaxed_in": "r²SCAN+rVV10", "starting_structure": "a calculated one from the Alexandria database"}, "values": {"band_gap_eV": 0.0, "gap_of_one_spin_eV": 5.68}, "ground_state": {"method": "r²SCAN+rVV10", "program": "dft", "energy_above_hull_meV_per_atom": 30, "band_gap_eV": 0.0, "band_gap_with_spin_orbit_eV": 0.0, "magnetic_order": "ferromagnetic", "kind_of_order_is_decided_in_this_method": false}, "notes_on_the_results": {"notes": ["The bands touch, cross or nearly do, so any gap is under 0.05 eV.", "The band edges aren't followed once the gap has closed, so how far the bands overlap or have crossed is unknown.", "It is a half-metal in HSE06: the minority spin has a gap of 5.68 eV, with the Fermi level about 3.8 eV above the gap's lower edge.", "HSE06's state is the lower of two that were found with the d or f orbitals filled differently, by 1 meV per atom.", "In r²SCAN+rVV10 it is a half-metal too.", "The remaining notes are on the crystal's structure and ground state.", "The magnetic order is undecided, since the lowest states are too close to rank with confidence.", "The ground state's Fermi level lies about 0.1 eV below a gap of about 0.3 eV, with 1 hole between them for every 12 atoms. DFT can miss strong correlation in the 5f bands of plutonium, so the real states at the Fermi level may be quite different.", "Spin–orbit coupling takes the ground state's density of states at the Fermi level from 0.60 to 0.82 per eV per atom. So large a change may come from a sharp peak, and is then unreliable."], "on_the_method": {"known_error": "In our tests HSE06 and r²SCAN disagreed on which magnets are half-metals, as on Co₂MnSi and Co₂FeSi, and we have no test of one spin's gap against measurement."}}, "run_times": {"this_property": ["HSE06 single point with band energies (12 atoms, 50 k-points, bands at 5 k-points, spin-polarised): 7.5 min on 16 vCPUs (Intel Xeon).", "HSE06 single point with band energies, 2 runs (12 atoms, 50 k-points, spin-polarised): 35 min (bands at 5 k-points) and 54 min (bands at 18 k-points) on 32 vCPUs (Intel Xeon).", "PBEsol+U single point, 2 runs (12 atoms, 9 k-points, spin-polarised): 17 to 31 s each on 4 vCPUs (Intel Xeon).", "PBEsol+U search for the lowest filling of the orbitals (12 atoms, 9 k-points, spin-polarised, light settings): 3.8 min on 4 vCPUs (Intel Xeon).", "Together these used 50 vCPU-hours."]}}